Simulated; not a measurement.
{"formula": "C15H20O4S", "space_group": "P-1", "property": "band gap", "method": {"name": "HSE06, without phonons or spin–orbit coupling, but for the values that name the coupling", "program": "dft", "known_error": "In our tests on crystals of molecules or rare-gas atoms, HSE06's gap was 2 to 4.6 eV narrower than our G₀W₀'s and 3.8 narrower than one measured band gap, though 0.3 above one edge of absorption."}, "notes": ["HSE06's band edges were sought on its k-mesh, at points where the ground state's bands lie at or near their edges, and where its own levels pointed to a narrower gap. So a place that symmetry doesn't fix is usually taken from those bands, and is only rough.", "Coordinates of k are in the reciprocal axes of the conventional cell."], "structure": {"cell": {"a": 7.485, "b": 9.544, "c": 10.82, "alpha": 115.47, "beta": 99.47, "gamma": 91.57}, "sites": [["C", "2i", 0.0101, 0.1994, 0.3161], ["C", "2i", 0.0383, 0.7459, 0.8965], ["C", "2i", 0.1279, 0.806, 0.8055], ["C", "2i", 0.1972, 0.7081, 0.9798], ["C", "2i", 0.2093, 0.8993, 0.3837], ["C", "2i", 0.2261, 0.5276, 0.66], ["C", "2i", 0.2471, 0.7474, 0.3535], ["C", "2i", 0.2616, 0.0186, 0.5187], ["C", "2i", 0.2849, 0.701, 0.7675], ["C", "2i", 0.2901, 0.4735, 0.7736], ["C", "2i", 0.3352, 0.7131, 0.459], ["C", "2i", 0.3392, 0.645, 0.8873], ["C", "2i", 0.3482, 0.9859, 0.6255], ["C", "2i", 0.3828, 0.8327, 0.5941], ["C", "2i", 0.47, 0.317, 0.0253], ["H", "2i", 0.0328, 0.1603, 0.0369], ["H", "2i", 0.0494, 0.8572, 0.6295], ["H", "2i", 0.0651, 0.3181, 0.3901], ["H", "2i", 0.0799, 0.5046, 0.6205], ["H", "2i", 0.1231, 0.1372, 0.275], ["H", "2i", 0.1387, 0.9245, 0.3011], ["H", "2i", 0.1516, 0.6238, 0.0148], ["H", "2i", 0.1909, 0.3651, 0.2304], ["H", "2i", 0.1858, 0.4057, 0.7912], ["H", "2i", 0.206, 0.6543, 0.2489], ["H", "2i", 0.2337, 0.1372, 0.541], ["H", "2i", 0.259, 0.8147, 0.0723], ["H", "2i", 0.2826, 0.9815, 0.9701], ["H", "2i", 0.2981, 0.4846, 0.5733], ["H", "2i", 0.3672, 0.5957, 0.4365], ["H", "2i", 0.386, 0.0759, 0.7318], ["H", "2i", 0.3667, 0.3675, 0.087], ["H", "2i", 0.4103, 0.4105, 0.7565], ["H", "2i", 0.4324, 0.1914, 0.9663], ["H", "2i", 0.4673, 0.3658, 0.9504], ["O", "2i", 0.0838, 0.3925, 0.185], ["O", "2i", 0.1957, 0.966, 0.887], ["O", "2i", 0.4122, 0.342, 0.3278], ["O", "2i", 0.4368, 0.0748, 0.1511], ["S", "2i", 0.4748, 0.7837, 0.7292]], "relaxed_in": "r²SCAN+rVV10", "starting_structure": "a measured one from the Crystallography Open Database"}, "values": {"band_gap_eV": 4.73, "gap_type": "indirect", "valence_top_at": "zone-boundary point k = (0, 0, 0.5)", "conduction_bottom_at": "zone-boundary point k = (0.5, −0.5, 0)", "least_direct_gap_eV": 4.81, "least_direct_gap_at": "near k = (0.33, −0.42, 0.17)", "band_gap_with_spin_orbit_eV": 4.73}, "ground_state": {"method": "r²SCAN+rVV10", "program": "dft", "energy_above_hull_meV_per_atom": 180, "band_gap_eV": 3.58, "magnetic_order": "none"}, "notes_on_the_results": {"notes": ["Spin–orbit coupling doesn't change the gap in r²SCAN on this structure, and so is taken not to change HSE06's.", "The remaining notes are on the crystal's structure and ground state.", "Its volume ends 6% smaller than in the measured structure from which it began. The calculation leaves out thermal and zero-point expansion."]}, "run_times": {"this_property": ["HSE06 single point with band energies (80 atoms, 12 k-points, bands at 7 k-points): 65 s on 32 vCPUs (Intel Xeon).", "r²SCAN single point, 2 runs (80 atoms): 15 s (60 k-points) and 21 s (18 k-points) on 16 vCPUs.", "r²SCAN single point with band energies, 2 runs (80 atoms, 18 k-points): 22 s (bands at 44 k-points) and 30 s (bands at 78 k-points) on 16 vCPUs (AMD EPYC).", "r²SCAN+SOC single point with band energies (80 atoms, 18 k-points, with a search for the band edges over many further k-points): 23 s on 16 vCPUs (AMD EPYC).", "Together these used 64 vCPU-minutes.", "Of these, the runs added for a study of the band edges with spin–orbit coupling (methods run: r²SCAN, r²SCAN+SOC) used 30 vCPU-minutes.", "A calculation may also rest on runs that weren't added for it."]}}